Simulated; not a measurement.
{"formula": "Ba4CaCu2Cr4F28", "space_group": "C2", "property": "band gap and magnetic moments under pressure", "method": {"name": "r²SCAN+U (U = 1 eV on Cr), from cells of slightly less and more volume with the shape and atoms relaxed, at 0 K", "program": "dft", "known_error": "In our tests of r²SCAN on nine mostly stiff crystals without moments, the gap's dE/d ln V was on average 1.0 eV from the measured one and its dE/dP 7 meV per GPa, though a soft crystal's error per GPa can be many times that, and those tests say nothing of a magnet's slopes."}, "notes": ["The remaining notes are on the crystal's structure and ground state.", "r²SCAN+U can choose the wrong magnetic order, or give one to a crystal that really has none."], "caution": "Some of these results are doubtful; see the notes after them.", "structure": {"cell": {"a": 13.845, "b": 5.259, "c": 14.762, "beta": 91.08}, "sites": [["Ba", "4c", 0.1803, 0, 0.3753], ["Ba", "4c", 0.1909, 0.1079, 0.8692], ["Ca", "2a", 0, 0.621, 0], ["Cu", "4c", 0.0039, 0.5471, 0.2522], ["Cr", "4c", 0.1217, 0.0355, 0.6301], ["Cr", "4c", 0.1195, 0.0626, 0.1241], ["F", "4c", -0.0022, 0.0966, 0.4094], ["F", "4c", 0.0097, 0.9823, 0.9087], ["F", "4c", 0.053, 0.4886, 0.8631], ["F", "4c", 0.0648, 0.6007, 0.361], ["F", "4c", 0.0755, 0.8534, 0.733], ["F", "4c", 0.0839, 0.2441, 0.2314], ["F", "4c", 0.1243, 0.3457, 0.0437], ["F", "4c", 0.1452, 0.7566, 0.5648], ["F", "4c", 0.1203, 0.3267, 0.7031], ["F", "4c", 0.1271, 0.7663, 0.1985], ["F", "4c", 0.1595, 0.849, 0.0261], ["F", "4c", 0.1785, 0.2252, 0.5383], ["F", "4c", 0.2494, 0.6173, 0.8428], ["F", "4c", 0.244, 0.9939, 0.6839]], "relaxed_in": "r²SCAN+U (U = 1 eV on Cr)", "starting_structure": "a calculated one from the Materials Project"}, "values": {"gap_slope_with_pressure_meV_per_GPa": 1.2, "gap_slope_with_log_volume_eV": -0.06, "least_direct_gap_slope_with_log_volume_eV": -0.2, "log_moment_slope_with_log_volume": -0.29, "hydrostatic_bulk_modulus_GPa": 48.7}, "ground_state": {"method": "r²SCAN+U", "program": "dft", "energy_above_hull_meV_per_atom": 20, "band_gap_eV": 0.31, "magnetic_order": "ferrimagnetic", "kind_of_order_is_decided_in_this_method": false}, "notes_on_the_results": {"notes": ["With 1% less and more volume (steps of 0.01 in ln V), and the shape and atoms relaxed, in the same magnetic order, the pressure changes by +0.51 and −0.47 GPa, which is a bulk modulus of 48.7 GPa. Each 1% of volume changes a by 0.31%, b by 0.29% and c by 0.40%, and the angles too.", "The r²SCAN+U gap changes by 0 meV when squeezed and by −1 meV when stretched, so dE/d ln V is −0.06 eV and dE/dP is 1.2 meV per GPa.", "The least direct gap changes by +2 meV when squeezed and by −2 meV when stretched, so its dE/d ln V is −0.20 eV and its dE/dP is 4.1 meV per GPa.", "The integral of the spin density's size, which is 0.35 μB per atom, changes by +0.29% when squeezed and by −0.29% when stretched, so d ln m/d ln V is −0.29. The net moment doesn't change.", "A slope of under 1 eV in the volume is within the method's error, so even its sign is unsure.", "The remaining notes are on the crystal's structure and ground state.", "The crystal's relaxation moved far from the starting structure.", "The magnetic order is undecided, since the lowest states are too close to rank with confidence.", "The crystal has moments on Cu, which has no U, and in our tests on such compounds the gap in r²SCAN+U was typically a third of HSE06's."]}, "run_times": {"this_property": ["r²SCAN+U relaxation in a fixed cell, 7 runs (39 atoms, 80 k-points, spin-polarised): from 3.2 min (1 step) to 11 min (7 steps) on 16 vCPUs (Intel Xeon), summing to 49 min.", "r²SCAN+U single point with band energies, 3 runs (39 atoms, 80 k-points, bands at 37 k-points, spin-polarised): 2.6 to 3.4 min each on 16 vCPUs (Intel Xeon), summing to 8.8 min.", "Together these used 15 vCPU-hours."]}}